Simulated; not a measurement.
{"formula": "Na3NdTb2S6", "space_group": "C2/m", "property": "effective masses", "method": {"name": "r²SCAN without spin–orbit coupling or phonons, as the bare bands' conductivity masses, averaged over each edge's carriers at 300 K", "program": "Our DFT code and BoltzTraP2 26.3.1", "known_error": "We have no test with 4f electrons in the core, and in our tests against HSE06 with spin–orbit coupling, r²SCAN's mean masses were 8% off for the electrons of 12 semiconductors and 13% off for the holes of nine, which were mostly too light."}, "notes": ["A carrier's mass is the harmonic mean over directions.", "The distance to the next band is the least at one k-point, among the states within 0.1 eV of the edge.", "Real 4f levels, which are left out, can lie within the gap, and then take the place of a band edge.", "Spin–orbit coupling splits a degenerate valence top, and can make the holes' density-of-states mass lighter.", "Coordinates of k are in the reciprocal axes of the conventional cell.", "The remaining notes are on the crystal's structure and ground state.", "Nd and Tb are calculated as trivalent, with their 4f electrons held in the core, so those moments and levels are left out. Their PAW files are pslibrary's, regenerated with an added f projector that was set by agreement with VASP.", "The gap in r²SCAN is usually too narrow, but the 4f levels that are left out, above all Pr's and Tb's, can really lie inside a wide gap, and make the real one narrower still."], "values": {"electron_mass_mₑ": 0.55, "electron_masses_by_direction_mₑ": {"along b": 0.5, "along a": 0.5, "normal to the ab plane": 0.7}, "electron_density_of_states_mass_mₑ": 1.4, "effective_density_of_conduction_states_at_300_K_per_cm3": 4e+19, "conduction_bottom_at": "zone-boundary point k = (0, 1, 0)", "distance_to_the_next_conduction_band_eV": 0.39, "hole_mass_mₑ": 1.3, "hole_masses_by_direction_mₑ": {"at 3° from the normal to the ab plane": 1.4, "across that direction": 1.2}, "hole_density_of_states_mass_mₑ": 2.9, "effective_density_of_valence_states_at_300_K_per_cm3": 1.2e+20, "valence_top_at": "Γ", "distance_to_the_next_valence_band_eV": 0.0}, "structure": {"cell": {"a": 6.99, "b": 12.107, "c": 7.029, "beta": 109.37}, "sites": [["Na", "2a", 0, 0, 0], ["Na", "4g", 0, 0.3335, 0], ["Nd", "2d", 0, 0.5, 0.5], ["Tb", "4h", 0, 0.1668, 0.5], ["S", "4i", 0.2363, 0, 0.7318], ["S", "8j", 0.2475, 0.3295, 0.7309]], "relaxed_in": "r²SCAN", "starting_structure": "a calculated one from the Alexandria database"}, "ground_state": {"method": "r²SCAN", "program": "our DFT code", "energy_above_hull_meV_per_atom": 3, "magnetic_order_without_4f_moments": "none"}, "notes_on_the_results": {"notes": ["Two bands meet at the valence top, to within 5 meV."]}, "run_times": {"this_property": ["Our DFT code, r²SCAN single point with band energies, 6 runs (12 atoms, 36 k-points): from 4 s (bands at 64 k-points) to 20 s (bands at 320 k-points) on 16 vCPUs, summing to 69 s.", "BoltzTraP2, band interpolation and Boltzmann transport (12 atoms, 6 bands, 707 irreducible k-points): 39 s on 4 vCPUs (AMD EPYC).", "Together these used 21 vCPU-minutes."]}}